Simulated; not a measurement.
{"formula": "C6H24B2CrN2", "space_group": "C2/c", "property": "magnetic ground state among collinear orders", "method": {"name": "r²SCAN+rVV10", "program": "dft", "known_error": "On insulators without a U in our tests, it told rightly whether a magnet has a net moment or is an antiferromagnet in 124 of 135, missed measured ordered moments by 0.4 μB on average, and gave an order to 9 of 22 that really have none. Its competing phases and elements may have used any of our builds. Put on one zero, their energies agreed within 0.13 meV per atom in nine of ten, but about one magnetic run in fifty ended in another state."}, "notes": ["The moments are spins alone, and a site's is that within a sphere whose radius is about 0.4 of its atom's shortest bond.", "Without a U, the gap in r²SCAN+rVV10 of a compound with moments on an open d shell can be several times too narrow."], "caution": "Some of these results are doubtful; see the notes after them.", "values": {"magnetic_order": "antiferromagnetic", "kind_of_order_is_decided_in_this_method": true, "net_moment_μB_per_formula_unit": 0.0, "site_moments_μB": {"N": [0.03, -0.03], "Cr": [2.86, -2.86]}, "list_of_orders": [{"order": "the ground state's order (spins opposed in all of the Cr–Cr pairs at 4.76 Å, all at 7.65 Å and all at 8.49 Å)", "energy_meV_per_magnetic_atom": -8.9}, {"order": "spins opposed in all of the Cr–Cr pairs at 4.76 Å, none at 7.65 Å and half at 8.49 Å", "energy_meV_per_magnetic_atom": -8.9}, {"order": "spins opposed in all of the Cr–Cr pairs at 4.76 Å, all at 7.65 Å and none at 8.49 Å", "energy_meV_per_magnetic_atom": -8.9}, {"order": "spins opposed in half of the Cr–Cr pairs at 4.76 Å, half at 7.65 Å and all at 8.49 Å", "energy_meV_per_magnetic_atom": -4.5}, {"order": "parallel spins", "energy_meV_per_magnetic_atom": 0}]}, "structure": {"cell": {"a": 8.369, "b": 15.641, "c": 9.366, "beta": 115.78}, "sites": [["N", "8f", 0.1865, 0.1259, 0.2867], ["H", "8f", 0.0578, 0.3302, 0.5538], ["H", "8f", 0.0763, 0.4422, 0.5897], ["H", "8f", 0.1085, 0.2009, 0.43], ["H", "8f", 0.1024, 0.0393, 0.6179], ["H", "8f", 0.1035, 0.1443, 0.039], ["H", "8f", 0.1491, 0.1547, 0.7185], ["H", "8f", 0.1625, 0.2612, 0.2968], ["H", "8f", 0.148, 0.4297, 0.2365], ["H", "8f", 0.1663, 0.6038, 0.9673], ["H", "8f", 0.1838, 0.946, 0.3565], ["H", "8f", 0.1915, 0.3059, 0.8346], ["H", "8f", 0.2052, 0.4191, 0.8635], ["Cr", "4e", 0, 0.0251, 0.25], ["B", "8f", 0.1985, 0.081, 0.7372], ["C", "8f", 0.0963, 0.2031, 0.3091], ["C", "8f", 0.143, 0.3864, 0.5718], ["C", "8f", 0.2251, 0.1373, 0.1479]], "relaxed_in": "r²SCAN+rVV10", "starting_structure": "a measured one from the Crystallography Open Database"}, "ground_state": {"method": "r²SCAN+rVV10", "program": "dft", "energy_above_hull_meV_per_atom": 243}, "notes_on_the_results": {"notes": ["By their coarse meshes of k-points, the list's energies can be several meV off.", "Its volume ends 6% smaller than in the measured structure from which it began. The calculation leaves out thermal and zero-point expansion.", "Spins are opposed in all of the Cr–Cr pairs at 4.75 Å. The spins form alternating (001) layers, 4.2 Å apart.", "This is the lowest state found from ten collinear starts. The list's distances and energies, per Cr, are from rougher runs with fewer k-points, on the structure relaxed from parallel spins. With the two compared states relaxed and with the full k-points, this state lies 9.1 meV per Cr below parallel spins. The list leaves out further states, from −4.5 up."]}}